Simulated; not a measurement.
{"formula": "HfFePtAl", "space_group": "F-43m", "property": "orbital make-up of the electronic states", "method": {"name": "r²SCAN, with Löwdin's projections of the states", "program": "our DFT code", "known_error": "In our tests on 61 crystals, our DFT code and VASP agreed within 0.05 eV on a centre and 1 point on a share nine times in ten, but another choice of orbitals often changes a share by 10 to 60% of itself, and typically moves a centre by 0.1 eV, or by 0.3 for an early metal's d and 0.7 for a metal's p."}, "notes": ["Our DFT code projects the states on free atoms' orbitals, made orthogonal by Löwdin's method, and our own script averages over energy, so counts and shares are approximate.", "A shell's centre is the mean energy of the middle 80% of its filled states, over all its element's atoms, and its marks are the means around their 10% and 90% points. Its count includes its share of the bonds, so a formally empty shell has one too.", "Energies are from the Fermi level, and states are counted down to −12 eV, or −17 for Hf 5d and Al 3p. A shell may have gaps between its marks, so its centre is a mean and needn't be a level. Weight in a distant band can pull a mark far out, and the centre too.", "Densities of states are of both spins, and are converged to about 5%, except beside narrow peaks and in dips. Those at the Fermi level are averaged over about 0.1 eV, so beside a steep edge they take in its tail.", "The rest of the states lies in shells that aren't named, such as most elements' outer s, or in no orbital, as between the atoms. Most metals' empty p shells aren't projected on, so their neighbours' counts and shares take in part of that weight.", "These states are calculated without spin–orbit coupling, which would split Hf 5d and Pt 5d.", "The remaining notes are on the crystal's structure and ground state.", "r²SCAN puts the magnetic metals Cr, Fe and Co too low in energy beside many of their compounds, so one that has been made can seem unstable, most of all where that element is among its competing phases.", "r²SCAN can give a metal moments that are too large, or that the real one lacks, and can choose the wrong order."], "caution": "The crystal's structure or ground state is in some doubt; see the notes after the results.", "structure": {"cell": {"a": 6.252}, "sites": [["Hf", "4a", 0, 0, 0], ["Fe", "4c", 0.25, 0.25, 0.25], ["Pt", "4d", 0.75, 0.75, 0.75], ["Al", "4b", 0.5, 0.5, 0.5]], "relaxed_in": "r²SCAN", "starting_structure": "a calculated one from the Open Quantum Materials Database"}, "values": {"filled_shells": {"Hf 5d": {"electrons_per_atom": 3.1, "centre_eV": -3.12, "lower_mark_eV": -6.2, "upper_mark_eV": -0.6}, "Fe 3d": {"electrons_per_atom": 7.0, "centre_eV": -1.48, "lower_mark_eV": -3.4, "upper_mark_eV": -0.4}, "Pt 5d": {"electrons_per_atom": 8.8, "centre_eV": -4.55, "lower_mark_eV": -5.8, "upper_mark_eV": -2.6}, "Al 3p": {"electrons_per_atom": 2.5, "centre_eV": -3.62, "lower_mark_eV": -6.6, "upper_mark_eV": -0.9}}, "states_at_the_fermi_level_per_eV_per_atom": 0.34, "mean_states_per_eV_per_atom_in_ranges_from_the_fermi_level": {"−1.5 to 0 eV": 0.95, "−0.3 to 0 eV": 0.68, "0 to 0.3 eV": 0.3, "0 to 1.5 eV": 0.31}, "shares_at_the_fermi_level_percent": {"Fe 3d": 46, "Hf 5d": 21, "Al 3p": 11, "Pt 5d": 11, "the rest": 11}, "states_at_the_fermi_level_per_eV_per_atom_of_its_element": {"Hf 5d": 0.29, "Fe 3d": 0.62, "Pt 5d": 0.15, "Al 3p": 0.15}}, "ground_state": {"method": "r²SCAN", "program": "our DFT code", "energy_above_hull_meV_per_atom": 114, "magnetic_order": "antiferromagnetic"}, "notes_on_the_results": {"notes": ["Within 1.5 eV of the Fermi level the density of states, per eV and atom and averaged over about 0.1 eV, is highest (1.36) at −0.90 eV. It stays above half of that from −2.28 to −0.18 eV, which reaches beyond those 1.5 eV. Within 1.5 eV of the Fermi level it is lowest (0.27) at +1.30 eV.", "The remaining notes are on the crystal's structure and ground state.", "In its magnetic order, a distortion strains the crystal by up to 0.2%, which is averaged out in the structure that is given."]}, "run_times": {"this_property": ["Our DFT code, r²SCAN single point with density of states (8 atoms, 384 k-points, 2,475-point k-mesh for the density of states, spin-polarised): 30 s on 16 vCPUs (AMD EPYC)."]}}